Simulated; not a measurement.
{"formula": "LaYSe3", "space_group": "Pmmn", "property": "Bader charges", "method": {"name": "r²SCAN+rVV10, with Bader's analysis of the density", "program": "our DFT code", "known_error": "In our tests on over 100 crystals, our DFT code's and VASP's mean charges of an element differed by 0.01 e in the median, and by about 0.3 e at most, in perchlorates, where our DFT code's match a calculation with all the electrons."}, "notes": ["Sites are numbered by element in the order of the structure's list, and are given only where an element's atoms differ by 0.05 e or more.", "A Bader charge is not an oxidation state: in a salt it's usually smaller, and in an alloy it also counts how the atoms share the space.", "Our own script averages the atoms' charges, and gives any maximum of the density on a bond between two like atoms of a non-metal or metalloid to those atoms."], "caution": "The crystal's structure or ground state is in some doubt; see the notes after the results.", "structure": {"origin_choice": 2, "cell": {"a": 4.176, "b": 7.03, "c": 9.131}, "sites": [["La", "2a", 0.25, 0.25, 0.1503], ["Y", "2b", 0.25, 0.75, 0.3992], ["Se", "2b", 0.25, 0.75, 0.0737], ["Se", "4e", 0.25, 0.5179, 0.6638]], "relaxed_in": "r²SCAN+rVV10", "starting_structure": "a calculated one from the Alexandria database"}, "values": {"mean_charges_e": {"La": 1.86, "Y": 1.94, "Se": -1.27}, "charges_of_unlike_sites_e": {"Se1": -1.22, "Se2": -1.29}, "mean_basin_volumes_Å3": {"La": 22.3, "Y": 14.9, "Se": 32.3}}, "ground_state": {"method": "r²SCAN+rVV10", "program": "our DFT code", "energy_above_hull_meV_per_atom": 51, "magnetic_order": "none"}, "notes_on_the_results": {"notes": ["The remaining notes are on the crystal's structure and ground state.", "Another structure of this formula, one from Alexandria in space group Pnma, lies 49 meV per atom below the crystal.", "At its size, the gap in r²SCAN+rVV10 is typically 20 to 40% too narrow, by our tests, and can be under half the real one."]}, "run_times": {"this_property": ["Our DFT code, r²SCAN+rVV10 single point with Bader charges (10 atoms, 144 k-points): 26 s on 4 vCPUs (AMD EPYC)."]}}